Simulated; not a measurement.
{"formula": "BiSbTe3", "space_group": "R3m", "property": "point defect", "of": {"defect": "F on Te's site", "site": ["Te", "3a", 0, 0, 0.3893]}, "method": {"name": "r²SCAN+rVV10 supercell at one k-point, searched from several starting structures in PBEsol, corrected for its size, and set against HSE06's band edges", "program": "VASP 6.6.1, with our DFT code for the band edges and the permittivity, and pydefect 0.10.1 for the correction", "known_error": "Twenty donors' levels were 0.15 eV from measured ones on average, but the seven deeper than 0.1 eV were 0.4 off and the worst 1.4; formation energies were 0.5 eV off for Schottky and Frenkel pairs, nearly all in halides, and a like calculation of neutral oxygen vacancies was 0.8 eV off."}, "notes": ["F₂ is taken as no richer than at 1000 K and 1 bar, and all else is at 0 K.", "The remaining notes are on the crystal's structure and ground state.", "Without spin–orbit coupling, the gap in r²SCAN+rVV10 of a compound of Pb, Bi or Po can be far wider than the real one, as it is in PbTe and Bi₂Te₃.", "With spin–orbit coupling a gap in r²SCAN+rVV10 is usually too narrow, so it needn't be nearer the real one than the gap without."], "caution": "Some of these results are doubtful; see the notes after them.", "structure": {"cell": {"a": 4.338, "c": 31.251}, "sites": [["Bi", "3a", 0, 0, 0], ["Sb", "3a", 0, 0, 0.2046], ["Te", "3a", 0, 0, 0.3893], ["Te", "3a", 0, 0, 0.6006], ["Te", "3a", 0, 0, 0.8181]], "relaxed_in": "r²SCAN+rVV10", "starting_structure": "a calculated one from the Materials Project"}, "values": {"host_band_gap_eV": 0.64, "stable_charges": [1, -1], "further_charges_may_be_stable": true, "transition_levels": [{"charges": "+1/-1", "above_valence_band_eV": 0.59, "below_conduction_band_eV": 0.05}], "formation_energy_with_fermi_level_at_valence_band_top_eV": {"+1": 0.77, "-1": 1.95}, "formation_energy_with_fermi_level_in_mid_gap_eV": 1.09, "growth_for_these_energies": {"favours_the_defect": "most", "chemical_potentials_from_elements_at_0_K_eV": {"F": -3.45, "Te": -0.22}, "in_equilibrium_with": ["elemental Sb", "solid BiF₃ from the Materials Project"]}}, "ground_state": {"method": "r²SCAN+rVV10", "program": "our DFT code", "energy_above_hull_meV_per_atom": 2, "magnetic_order": "none"}, "notes_on_the_results": {"notes": ["Charges from +1 to −1 were calculated, in a supercell of 50 atoms whose images lie 11.5 Å apart. There, at one mean-value k-point, away from Γ, VASP relaxed eleven defect structures with PBEsol, and then, with r²SCAN+rVV10, the best at each charge that the defect held. A relaxation stops, often at its first step in the second functional, once it is predicted to gain under 4 meV more in the first or 8 meV in the second, and that gain is counted. One that runs out of steps may have up to 50 meV left. The size correction (after Kumagai and Oba) uses a static permittivity of 23 to 150 by axis, from our DFT code's perturbation theory with r²SCAN. That functional gives this crystal a direct gap of only 0.51 eV, so the permittivity is a rough one, from a coarse k-mesh that avoids the points of high symmetry. Of three sites it is on the one that is lowest at a charge of +1, by 0.11 and 0.14 eV in PBEsol. Its other charges were started only there, and on another site its levels may differ.", "Aligned by the mean electrostatic potential, HSE06's valence-band top lies 0.14 eV below r²SCAN+rVV10's, and its conduction-band bottom 0.03 eV above r²SCAN+rVV10's, whose gap is 0.47 eV with the supercell's settings. Spin–orbit coupling is left out, and may narrow that gap by up to about 1 eV. Unless it is said below, a deep level stays put while those edges move, so its depth changes by that edge's shift.", "The level (+1/−1) takes more than one electron at once, but there the charge 0 lies 0.05 eV higher by a hydrogen-like estimate, so near that a negative U isn't shown.", "At a charge of +1, it has 3 Bi at 2.55 to 2.58 Å, where Te had 3 Bi at 3.05 Å, and lies 1.2 Å off the site. At a charge of −1, it has 2 Bi at 2.31 to 2.38 Å, where Te had 3 Bi at 3.05 Å (of which 1 Bi is now 3.66 Å away), and lies 1.3 Å off the site.", "These energies put the crystal 2 meV per atom above its competing phases of other formulas, which is within the functional's error, so it is taken as level with them, which narrows the chemical potentials' range or fixes them.", "At a charge of −1 the extra electrons spread widely from each of the search's usual starting structures that settled in PBEsol, whose conduction band lies too low. So four distorted starting structures were relaxed again at a k-point where that band lies 0.39 eV higher. The lowest structure that kept those electrons localised was relaxed in r²SCAN+rVV10 at the usual k-point, and kept them there too.", "The level (+1/−1) lies so near the conduction-band bottom that the charge −1 may not be stable. Only the nearest neighbours are listed, so longer bonds may be left out."]}, "run_times": {"this_property": ["Our DFT code, r²SCAN single point, 2 runs (5 atoms): 9 s (64 k-points) and 10 s (338 k-points) on 4 vCPUs.", "Our DFT code, r²SCAN single point with band energies, 4 runs (5 atoms): from 8 s (144 k-points, bands at 14 k-points) to 15 s (144 k-points, bands at 88 k-points) on 4 vCPUs, summing to 39 s.", "Our DFT code, HSE06 single point with band energies (5 atoms, 100 k-points, bands at 9 k-points): 97 s on 16 vCPUs (AMD EPYC).", "Our DFT code, r²SCAN DFPT permittivity and Born charges with their ground state (5 atoms, 50 k-points): 2.5 min on 4 vCPUs (AMD EPYC).", "Our DFT code, r²SCAN DFPT Γ-point phonons with their ground state (5 atoms, 50 k-points): 6.8 min on 4 vCPUs (Intel Xeon 6975P-C).", "pydefect, finite-size charge corrections, 11 runs: 3 s each on 4 vCPUs, summing to 33 s.", "Its runs, timed or not, include those on the perfect crystal, and any on an element, but not those behind its hull of competing phases."]}}